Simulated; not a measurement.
{"formula": "Pb2ZrTiO6", "space_group": "R3m", "property": "a dopant's or impurity's charge states, levels and formation energy", "of": {"defect": "Zn on Zr's site"}, "series": ["Guests on Zr's site in Pb2ZrTiO6 (R3m)", "Zn on Zr's site in different crystals"], "results": {"r²SCAN": {"method": {"name": "r²SCAN supercell at one k-point, searched from several starting structures in PBEsol, corrected for its size, and set against HSE06's band edges, with the energies of the states that are stable or nearly so from a larger supercell of 130 atoms", "program": "VASP 6.6.1 for the supercells and the alignment of the band edges, and our DFT code for the host's permittivities, gap in HSE06 and competing phases, with our own scripts for the search, the relaxations and the size correction", "known_error": "As it's run here, against 16 measured levels of s and p elements on a site (12 in Si or Ge), this method was 0.09 eV off on average, or 7% of the gap (34% at worst), where guessing mid-gap is 31% off. That passed our mark. It gave no value for 2 more. The tests of the method as it's run here weren't blind: the calculation, and our rules for which values count, were refined after results on those cases had been seen, though nothing was fitted to them. Localised holes have come out as much as 0.8 eV too deep, which for Zn in Ga₂O₃ was 108% of the measured depth. Formation energies were checked only for 8 interstitial 3d metals in Si, and were 0.43 eV (16%) from measured ones on average, and mostly too low.", "formation_energies": "They are VASP's, all lowered by 0.09 eV, which is our DFT code's difference from it on single points at a charge of −2, each with its own elements. That is because VASP's PAW files here are lighter."}, "values": {"host_band_gap_in_HSE06_eV": 3.88, "stable_charges": null, "transition_levels": [{"charges": "0/-1", "above_valence_band_eV": null, "below_conduction_band_eV": null}, {"charges": "-1/-2", "above_valence_band_eV": null, "below_conduction_band_eV": null}], "formation_energy_with_fermi_level_at_valence_band_top_eV": {"0": null, "-1": null, "-2": 3.36}, "formation_energy_with_fermi_level_in_mid_gap_eV": -0.52, "growth_for_these_energies": {"favours_the_defect": "most", "chemical_potentials_from_elements_at_0_K_eV": {"Zn": -2.18, "Zr": -9.04}, "in_equilibrium_with": ["the phases into which the crystal would decompose, in its place", "O₂ gas at 1000 K and 1 bar", "solid ZnO from the Materials Project", "solid ZrO₂ from the Materials Project"]}, "unpaired_electrons": {"-1": 1, "-2": 0}}, "bader_charges": {"method": "Bader's partition of r²SCAN's density in our DFT code, on VASP's structures and spins, in units of e. They are usually much smaller than formal charges.", "by_the_cell's_charge": {"−2": {"guest": 1.36, "atom_that_it_replaces": 2.64, "nearest_neighbours": [{"element": "O", "count": 6, "mean_charge": -1.27, "in_the_perfect_crystal": -1.3}]}}}, "second_code": {"method": "Our DFT code repeated the stable states in r²SCAN as single points on VASP's structures and spins, with its own PAW files and its own energies of the elements. It then searched each for a lower electronic state, with the spin free and the atoms held. The structures, the band edges, any change in a larger supercell and any hydrogen-like estimate are taken from the first calculation, so those aren't checked. For a localised carrier only the closed shell at its structure was repeated, since its energy is taken from that.", "formation_energy_from_the_elements_in_mid_gap": {"VASP_eV": 6.43, "dft_eV": 6.34, "difference_as_percent": -1.4}, "search_by_charge": {"−2": "It found no state more than 0.05 eV lower."}}}, "HSE06": {"method": {"name": "HSE06 supercell at one k-point, with the atoms relaxed from where r²SCAN left them after a search in PBEsol, and corrected for its size, with r²SCAN's changes of energy in a larger supercell of 130 atoms", "program": "Our DFT code, after the semilocal runs in VASP 6.6.1, with our own scripts for the search, the relaxations and the size correction", "known_error": "As it's run here, against 18 measured levels of s and p elements on a site (13 in Si or Ge), this method was 0.08 eV off on average, or 9% of the gap (36% at worst), and mostly too high, where guessing mid-gap is 32% off. That passed our mark. The tests of the method as it's run here weren't blind: the calculation, and our rules for which values count, were refined after results on those cases had been seen, though nothing was fitted to them. It usually binds a localised hole less deeply than the study in r²SCAN does."}, "values": {"host_band_gap_eV": 3.92, "stable_charges": null, "transition_levels": [{"charges": "0/-2", "above_valence_band_eV": null, "below_conduction_band_eV": null}]}}, "DD-RSH-CAM": {"method": {"name": "DD-RSH-CAM supercell at one k-point, with the atoms relaxed from where r²SCAN left them after a search in PBEsol, and corrected for its size, with r²SCAN's changes of energy in a larger supercell of 130 atoms", "program": "Our DFT code, after the semilocal runs in VASP 6.6.1, with our own scripts for the search, the relaxations and the size correction", "known_error": "As it's run here, against 16 measured levels of s and p elements on a site (13 in Si or Ge), this method was 0.10 eV off on average, or 10% of the gap (42% at worst), and mostly too high, where guessing mid-gap is 31% off. That passed our mark. It gave no value for 2 more. The tests of the method as it's run here weren't blind: the calculation, and our rules for which values count, were refined after results on those cases had been seen, though nothing was fitted to them. Localised holes have come out over 1 eV too deep, which for Li in MgO is over 150% of the measured depth."}, "values": {"host_band_gap_eV": 4.42, "stable_charges": [0, -2], "further_charges_may_be_stable": true, "transition_levels": [{"charges": "0/-2", "above_valence_band_eV": 0.58, "below_conduction_band_eV": 3.83}]}}}, "formation_energy_from_the_elements_in_mid_gap": {"about": "The guest comes from its element at 0 K, and any atom that it replaces returns to its own, so no compound limits their chemical potentials. The Fermi level is in the middle of HSE06's gap, and each method has its own lowest charge there. The elements have r²SCAN's structures and magnetic orders in each method, but for weak moments and moves worth under 0.05 eV, and any change that r²SCAN found in a larger supercell is added in each. Unless it's noted otherwise, the r²SCAN and rev-vdW-DF2 values are VASP's, shifted by our DFT code's difference from it on single points in r²SCAN. The HSE06 value comes from the same code and supercells as its levels, with no dispersion forces. The rev-vdW-DF2 value comes from single points in VASP on r²SCAN's structures and spins, at each charge within 0.5 eV of the lowest in r²SCAN. HSE06's and rev-vdW-DF2's formation energies haven't been checked against measurements. HSE06's value rests on elemental Zr, and a hybrid is poorly suited to a metal with partly filled d bands.", "r²SCAN": {"program": "VASP, shifted towards our DFT code", "charge": -2, "energy_eV": 6.34}, "HSE06": {"program": "our DFT code", "charge": -2, "energy_eV": 6.37, "by_charge_with_fermi_level_at_valence_band_top_eV": {"−2": 10.28}}, "rev-vdW-DF2": {"program": "VASP, shifted towards our DFT code", "charge": -2, "energy_eV": 6.06}, "agreement": {"on_the_sign": "they agree", "spread_eV": 0.31, "spread_as_percent_of_the_mean_size": 5}}, "explaining_quantities": {"about": "These are for the first supercell, and the charges that came out stable, except those whose energy is only an estimate. Each functional relaxes from the last one's structure, and stops once it's predicted to gain under 8 meV more (16 in r²SCAN, after its first step), so distances may be a few hundredths of an Å off its own minimum, or still the last one's. One k-point can split bonds that should be equal, by as much as 6% for a soft centre in a narrow gap, and so a splitting of that size doesn't show a real distortion. A guest's move off its site may be false too. Orbitals are Kohn–Sham ones at the supercell's one k-point, which misses the band edges, and count from that functional's own valence-band top with no correction for the cell's charge, so they aren't transition levels. The nearest atoms needn't all be bonded.", "host_band_edges_on_r²SCAN's_structure_with_the_mean_potentials_aligned": {"r²SCAN": {"valence_band_top_eV": 0.0, "conduction_band_bottom_eV": 2.99}, "HSE06": {"valence_band_top_eV": -0.43, "conduction_band_bottom_eV": 3.45}}, "host_static_permittivity_in_r²SCAN_principal_values": [30.0, 177.4, 177.4], "r²SCAN": {"moments_and_shares": "within VASP's atomic spheres", "nearest_atoms_of_the_replaced_atom_Å": {"O": [2.02, 2.02, 2.02, 2.19, 2.19, 2.2]}, "by_charge": {"-1": {"is_settled": false, "nearest_atoms_Å": {"O": [2.03, 2.03, 2.04, 2.1, 2.21, 2.27]}, "guest_off_its_site_Å": 0.09, "largest_move_of_a_host_atom_Å": 0.4, "percent_of_the_trapped_carrier_on_the_guest": 8}, "-2": {"is_settled": false, "nearest_atoms_Å": {"O": [1.99, 2.0, 2.06, 2.12, 2.26, 2.37]}, "guest_off_its_site_Å": 0.16, "largest_move_of_a_host_atom_Å": 0.51, "the_cell's_moment_μB": 0, "highest_filled_orbital": {"eV": -0.18, "percent_on_the_guest": 1}, "lowest_empty_orbital": {"eV": 3.16, "percent_on_the_guest": 0}}}}, "HSE06": {"moments_and_shares": "Hirshfeld's and Voronoi's, in our DFT code", "nearest_atoms_of_the_replaced_atom_Å": {"O": [2.01, 2.01, 2.01, 2.21, 2.21, 2.22]}, "by_charge": {"0": {"is_settled": false, "nearest_atoms_Å": {"O": [2.0, 2.01, 2.02, 2.34, 2.4, 2.42]}, "guest_off_its_site_Å": 0.2, "largest_move_of_a_host_atom_Å": 0.77, "the_cell's_moment_μB": 0, "highest_filled_orbital": {"eV": -0.1, "percent_on_the_guest": 0}, "lowest_empty_orbital": {"eV": 2.19, "percent_on_the_guest": 1}}, "-2": {"is_settled": false, "nearest_atoms_Å": {"O": [1.99, 2.0, 2.06, 2.16, 2.31, 2.43]}, "guest_off_its_site_Å": 0.17, "largest_move_of_a_host_atom_Å": 0.52, "the_cell's_moment_μB": 0, "highest_filled_orbital": {"eV": -0.19, "percent_on_the_guest": 0}, "lowest_empty_orbital": {"eV": 4.17, "percent_on_the_guest": 0}}}}, "DD-RSH-CAM": {"moments_and_shares": "Hirshfeld's and Voronoi's, in our DFT code", "nearest_atoms_of_the_replaced_atom_Å": {"O": [2.0, 2.0, 2.01, 2.22, 2.22, 2.23]}, "by_charge": {"0": {"nearest_atoms_Å": {"O": [1.99, 2.0, 2.01, 2.37, 2.44, 2.47]}, "guest_off_its_site_Å": 0.22, "largest_move_of_a_host_atom_Å": 0.79, "the_cell's_moment_μB": 0, "highest_filled_orbital": {"eV": -0.14, "percent_on_the_guest": 0}, "lowest_empty_orbital": {"eV": 2.83, "percent_on_the_guest": 1}}, "-2": {"nearest_atoms_Å": {"O": [1.99, 1.99, 2.17, 2.34, 2.46]}, "guest_off_its_site_Å": 0.19, "largest_move_of_a_host_atom_Å": 0.52, "the_cell's_moment_μB": 0, "highest_filled_orbital": {"eV": -0.19, "percent_on_the_guest": 0}, "lowest_empty_orbital": {"eV": 4.82, "percent_on_the_guest": 0}}}}}, "structure": {"host": {"relaxed_in": "r²SCAN", "relaxed_by": "our DFT code", "cell": {"a": 5.734, "c": 14.243}, "sites": [["Pb", "3a", 0, 0, 0], ["Pb", "3a", 0, 0, 0.4975], ["Zr", "3a", 0, 0, 0.7297], ["Ti", "3a", 0, 0, 0.2297], ["O", "9b", 0.1667, 0.8333, 0.2936], ["O", "9b", 0.1768, 0.8232, 0.7988]], "starting_structure": "a calculated one from the Materials Project"}, "defect_in_r²SCAN": {"supercell_vectors_Å": [[5.734, -6.621, -4.748], [-2.867, 8.276, -4.748], [5.734, 6.621, 4.748]], "the_16_nearest_atoms_from_the_guest_by_charge_Å": {"-1, not settled": [["O", 1.55, -0.84, 1.02], ["O", -1.44, -0.97, 1.07], ["O", 0.25, 1.77, 0.97], ["O", -1.36, 0.79, -1.39], ["O", 0.16, -1.7, -1.41], ["O", 1.57, 0.84, -1.42], ["Pb", 0.08, 0.0, -3.18], ["Pb", -2.73, -1.48, -0.86], ["Pb", 2.67, -1.55, -0.91], ["Pb", 0.13, -2.94, 1.35], ["Pb", 2.67, 1.42, 1.36], ["Pb", -0.01, 3.2, -0.95], ["Pb", -2.93, 1.77, 1.42], ["Pb", 0.14, 0.08, 3.85], ["Ti", -2.75, -1.62, 2.4], ["Ti", -2.78, 1.69, -2.34]], "-2, not settled": [["O", 0.21, 1.73, 0.97], ["O", -1.39, -1.04, 0.99], ["O", 1.61, -0.86, 0.95], ["O", -1.31, 0.78, -1.47], ["O", 0.25, -1.68, -1.48], ["O", 1.65, 0.87, -1.46], ["Pb", 2.59, 1.44, 1.24], ["Pb", 0.15, -0.02, -3.22], ["Pb", -2.7, -1.5, -0.94], ["Pb", 0.22, -2.96, 1.28], ["Pb", 0.12, 3.11, -0.91], ["Pb", 2.74, -1.55, -0.98], ["Pb", -2.77, 1.78, 1.38], ["Pb", 0.19, 0.07, 3.78], ["Ti", -2.69, -1.63, 2.34], ["Ti", -2.7, 1.69, -2.41]]}}}, "notes": {"on all the methods": ["Charges from 0 to −2 were calculated, in a supercell of 60 atoms whose images lie 10.0 Å apart. There, at one mean-value k-point, away from Γ, VASP relaxed 58 defect structures with PBEsol, and then, with r²SCAN, the best at each charge that the defect held. A relaxation stops, often at its first step in the second functional, once it is predicted to gain under 4 meV more in the first or 8 meV in the second (16 after its first step), and that gain is counted. One that runs out of steps may have up to 50 meV left. The size correction (after Kumagai and Oba) uses a static permittivity of 30 to 177 by axis. Of the structures in PBEsol, 24 began from random distortions, at charges of 0 and −2, and two of these came to no usable end. Where PBEsol left other forms near the best there, the lowest few were relaxed in r²SCAN too. Last, at 0, 16 in PBEsol began with two of the host's O atoms joined. That stage, with its finds carried to nearby charges, lowered the first supercell's own state by 0.10 eV at 0. Since the first supercell's size can decide between close structures, one more of them, at a charge of −2, was relaxed in r²SCAN in a larger one too. No clearly lower state came of that.", "Only the nearest neighbours are listed, so longer bonds may be left out.", "Every value leaves out spin–orbit coupling, which in r²SCAN narrows the host's gap by 0.03 eV (1%).", "The host was relaxed with its symmetry kept. On a coarser k-mesh that both codes took, VASP's gap with the supercell's PAW files differs from our DFT code's in HSE06 by −0.056 eV (−1.4%), and in DD-RSH-CAM by +0.013 eV (+0.3%). The conduction-band bottom is set by our DFT code's gap, so depths below it from VASP's cells would change by as much against VASP's own.", "DD-RSH-CAM's share of exact exchange comes from the electronic permittivity in r²SCAN, and wasn't made self-consistent. Fitted to the screening in the random-phase approximation on r²SCAN's bands, its inverse range is 1.40 Å⁻¹.", "The search can still miss a lower structure. In 91 settled defects of a random sample, twelve further random starting structures at each charge that they held lowered the least energy at some Fermi level by over 0.1 eV in 11, in r²SCAN's first supercell. The median of those falls was 0.4 eV (17% of the gap), and the largest 1.9 eV. Counting unstable charges too, 27 of 424 states fell by over 0.1 eV. This record's values include no such further random structures.", "At a charge of 0, the stage with random starts replaced the search's earlier state, for a gain of under 0.5 eV. That earlier state didn't go on to any larger supercell or hybrid, where it could be the lower. ", "To scale any error here, 0.1 eV is 2.6% of this crystal's gap in HSE06. The tests and other runs of ours that the methods' notes cite mostly used earlier builds of the programs."], "on r²SCAN": ["Aligned by the mean electrostatic potential, HSE06's valence-band top lies 0.43 eV below r²SCAN's, and its conduction-band bottom 0.46 eV above r²SCAN's, whose gap is 2.99 eV with the supercell's settings. Unless it is said below, a deep level stays put while those edges move, so its depth changes by that edge's shift.", "With r²SCAN, VASP also relaxed the states that are stable or nearly so in a larger supercell, of 130 atoms whose images lie 12.8 Å apart, and corrected them likewise. That changed their energies by +0.01 eV at −1 with the hole trapped and 0.00 eV at −2. The results include those changes, while the structures and the relaxation that follows a capture are the first cell's. Any other charge takes the change of the nearest one that was repeated without a trapped carrier. Counting from the valence-band top, the first cell alone gave (0/−1) not settled; (−1/−2) at 0.25 eV. Not all of that is settled.", "It isn't known whether the defect can turn positive.", "At a charge of −2, it has 6 O at 1.99 to 2.37 Å, where Zr had 6 O at 2.01 to 2.21 Å. At a charge of −1 the defect has the localised hole. It is shared by two O, which close from 2.65 to 2.39 Å and hold 48% and 22% of its orbital.", "These energies put the crystal 31 meV per atom above its competing phases of other formulas, so it is taken as level with them, which narrows the chemical potentials' range or fixes them.", "The following capture's numbers are only for information, and aren't settled, since the energy of one of its two charges isn't. At a charge of −1 the defect can capture an electron from the conduction-band bottom, which frees 3.64 eV. The atoms then move, by 4.1 amu^½ Å in mass-weighted distance, and give 0.91 eV to phonons, so the emission peaks at 2.73 eV. Of that relaxation, 0.32 eV is the correction for the cell's size, mostly for the ions' polarisation beyond it. The motion and its forces are only those within the cell. By the forces that set off that motion, the phonons' mean energy is 53 meV, and so the Huang–Rhys factor is 17. That makes the band 0.52 eV wide at half its height in the cold, and 0.59 eV at 300 K. The two states' parabolas cross 2.0 eV up, which is the classical barrier to capture without light. Any error in HSE06's gap passes into these energies.", "These further numbers aren't settled. A state at a charge of 0 isn't counted, since this method can't put a further, loosely held hole on the same footing as the trapped first one. If it is counted, then by r²SCAN's own states, at 0, −1 and −2, without the trapped one, (0/−2) lies 0.51 eV above the valence-band top, and the metastable (0/−1) lies 1.12 eV above the valence-band top. A carrier in a wide orbital is counted from its band edge there, and moves with it from r²SCAN to HSE06. The energy of so spread a hole depends on the cell. At its one k-point, the perfect crystal's highest filled level lies 0.29 eV below the valence-band top.", "The charge −1 may not be stable, since r²SCAN's own state with two holes binds each more deeply, so its energy and levels aren't settled.", "These numbers aren't settled, and are only for information. The charges that came out stable are 0, −1 and −2. With the Fermi level at the valence-band top, the formation energy came out at 3.12 eV or less at a charge of 0 and 3.12 eV at −1. A bound isn't a run's energy, but that of the next charge with a weakly bound carrier added. A localised carrier's energy is from an orbital of the distorted cell without it, and moves with its band edge from r²SCAN to HSE06. Counted from the valence-band top, the runs put the level (−1/−2) at 0.24 eV.", "O₂ is taken as no richer than at 1000 K and 1 bar, and all else is at 0 K. With the Fermi level less than 2.20 eV below the conduction-band bottom its energy is below zero, so it would form until it had pushed the Fermi level back.", "In such a compound of Pb and Ti, HSE06's gap may be too wide as well as too narrow, and the levels' depths err with it. The edges' error also passes into the formation energies of charged states, and of those with a shallow or localised carrier.", "The chemical potentials rest on energies at 0 K in r²SCAN, by our DFT code, of the elements, the host and any competing phases, each relaxed within its symmetry and searched for lower magnetic states in small cells. Those phases were picked from lists of known and predicted crystals by earlier calculations and learned potentials' estimates, so one may have been missed. Unmeasured cells that seem to be only the host with a little of the guest weren't counted."], "on HSE06": ["Our DFT code then relaxed the perfect cell and four of the defect's structures in HSE06, on the same lattice. The perfect cell's atoms moved by up to 0.04 Å, which gained 0.07 eV, and the defect's structures were given the same moves beforehand. The valence-band top and the gap of 3.92 eV are HSE06's by our DFT code for the crystal's own cell, whose atoms were relaxed likewise, but on a k-mesh and with its symmetry kept. That widened the gap by 0.04 eV.", "A carrier that is widely spread in r²SCAN isn't shown to be localised in the hybrid. In so small a cell such a hole's exchange with itself and the size correction tend to make its level too deep, and it may really be shallow. The levels beside a charge of 0 aren't settled.", "At each structure's end our DFT code searched for a lower electronic state, with the net spin free. The atoms were held in that search, so it can miss a state that is lower only once they have moved. For the states that count it found none more than 0.03 eV lower.", "With r²SCAN, VASP also relaxed the states that are stable or nearly so in a larger supercell, of 130 atoms whose images lie 12.8 Å apart, and corrected them likewise. That changed their energies by +0.01 eV at −1 and 0.00 eV at −2. HSE06 wasn't run in that cell, and its energies at those charges are given the same changes. Any other charge takes the change of the nearest one that was repeated without a trapped carrier. Where its own hole is spread and not trapped, that state takes the change of the one without it.", "As the Fermi level rises through the gap, the defect's charge seems to go from 0 to −2. (0/−2) isn't settled, and came out 0.41 eV above the valence-band top and 3.51 eV below the conduction-band bottom. It takes more than one electron at once (negative U), and there the charge −1 lies 0.22 eV higher. No positive state was found to be stable in the gap.", "Counting from the valence-band top, the study from r²SCAN's energies, in HSE06's gap of 3.88 eV on r²SCAN's structure, has (0/−1) not settled; (−1/−2) at 0.24 eV. That study's energy at a charge of −1 isn't plain r²SCAN's, whose self-interaction tends to spread a carrier. The trapped hole's energy is taken from its orbital, as calculated in the same structure without that carrier. Not all of that study's levels are settled.", "At a charge of −2, it has 6 O at 1.99 to 2.43 Å, where Zr had 6 O at 2.00 to 2.23 Å. At a charge of 0, it has 6 O at 2.00 to 2.42 Å, where Zr had 6 O at 2.00 to 2.23 Å, and 3 O atoms have moved 0.7 to 0.8 Å off their sites.", "The defect's own relaxation in HSE06 gained 0.10 eV at 0, 0.17 eV at −1 and 0.04 eV at −2.", "The following capture's numbers are only for information, and aren't settled, since one of its two states isn't counted as stable. At a charge of 0 the defect can capture an electron from the conduction-band bottom, which frees 3.28 eV. The atoms then move, by 12.2 amu^½ Å in mass-weighted distance, and give 1.66 eV to phonons, so the emission peaks at 1.63 eV. Of that relaxation, 0.27 eV is the correction for the cell's size, mostly for the ions' polarisation beyond it. The motion and its forces are only those within the cell. By the forces that set off that motion, the phonons' mean energy is 46 meV, and so the Huang–Rhys factor is 36. That makes the band 0.65 eV wide at half its height in the cold, and 0.77 eV at 300 K. The two states' parabolas cross 0.40 eV up, which is the classical barrier to capture without light. Any error in HSE06's gap passes into these energies. This capture is at the level (0/−1), 0.63 eV above the valence-band top and 3.28 eV below the conduction-band bottom. That isn't among the levels above, since the state at a charge of −1 misses being stable by 0.22 eV where it comes nearest. In that state, with one unpaired electron and 49% of the atoms' spin on one Pb and one O, it has 5 O at 1.96 to 2.25 Å, where Zr had 6 O at 2.00 to 2.23 Å (of which 1 O is now 2.50 Å away), and one Pb atom has moved 0.7 Å towards the defect's site.", "No run was made at a positive charge, since the search stops where PBEsol shows no level of the defect's own for more holes, so such a state isn't ruled out.", "In such a compound of Pb and Ti, HSE06's gap may be too wide as well as too narrow, and the levels' depths err with it.", "This Zn has no valence electron left to give once the defect's charge is −2, so at 0 the further holes are on the host's atoms."], "on DD-RSH-CAM": ["Our DFT code then relaxed the perfect cell and four of the defect's structures in DD-RSH-CAM, on the same lattice. The perfect cell's atoms moved by up to 0.06 Å, which gained 0.17 eV, and the defect's structures were given the same moves beforehand. The valence-band top and the gap of 4.42 eV are DD-RSH-CAM's by our DFT code for the crystal's own cell, whose atoms were relaxed likewise, but on a k-mesh and with its symmetry kept. That widened the gap by 0.05 eV. DD-RSH-CAM's share of exact exchange falls from 100% at short range to 16% at long range, which is the inverse of the crystal's electronic permittivity, and is half way between at 0.3 Å. Where a band edge is made of d levels whose shell isn't full, DD-RSH-CAM's gap can be far too wide: by 1 to 3 eV in the monoxides from MnO to NiO (Liu et al., 2020, J. Phys.: Condens. Matter 32, 015502). In our tests it is 0.7 eV too wide in TiO₂, whose shell is empty, and in LiCoO₂, whose cobalt has no moment, it is 6.5 eV where HSE06 gives 4.2.", "At each structure's end our DFT code searched for a lower electronic state, with the net spin free. The atoms were held in that search, so it can miss a state that is lower only once they have moved. For the states that count it found none more than 0.03 eV lower.", "With r²SCAN, VASP also relaxed the states that are stable or nearly so in a larger supercell, of 130 atoms whose images lie 12.8 Å apart, and corrected them likewise. That changed their energies by +0.01 eV at −1 and 0.00 eV at −2. DD-RSH-CAM wasn't run in that cell, and its energies at those charges are given the same changes. Any other charge takes the change of the nearest one that was repeated without a trapped carrier. Where its own hole is spread and not trapped, that state takes the change of the one without it.", "As the Fermi level rises through the gap, the defect's charge goes from 0 to −2. (0/−2) lies 0.58 eV above the valence-band top and 3.83 eV below the conduction-band bottom. It takes more than one electron at once (negative U), and there the charge −1 lies 0.10 eV higher. No positive state was found to be stable in the gap.", "Counting from the valence-band top, the study from r²SCAN's energies, in HSE06's gap of 3.9 eV, has (0/−1) not settled; (−1/−2) at 0.24 eV. That puts (−1/−2) 3.64 eV below HSE06's conduction-band bottom. That study's energy at a charge of −1 isn't plain r²SCAN's, whose self-interaction tends to spread a carrier. The trapped hole's energy is taken from its orbital, as calculated in the same structure without that carrier. Not all of that study's levels are settled.", "At a charge of −2, it has 5 O at 1.99 to 2.34 Å, where Zr had 6 O at 1.99 to 2.24 Å (of which 1 O is now 2.46 Å away). At a charge of 0, it has 4 O at 1.99 to 2.37 Å, where Zr had 6 O at 1.99 to 2.24 Å (of which 2 O are now 2.46 Å away), and 3 O atoms have moved 0.8 Å off their sites.", "The defect's own relaxation in DD-RSH-CAM gained 0.24 eV at 0, 0.25 eV at −1 and 0.08 eV at −2.", "The following capture's numbers are only for information, and aren't settled, since one of its two states isn't counted as stable. Of that relaxation, 0.28 eV is the correction for the cell's size, mostly for the ions' polarisation beyond it. The motion and its forces are only those within the cell. By the forces that set off that motion, the phonons' mean energy is 45 meV, and so the Huang–Rhys factor is 45. That makes the band 0.72 eV wide at half its height in the cold, and 0.85 eV at 300 K. The two states' parabolas cross 0.35 eV up, which is the classical barrier to capture without light. Any error in DD-RSH-CAM's gap passes into these energies. The two charges' structures weren't found in matching places and orientations, and copies that are alike in the crystal can differ in energy in this supercell at its one k-point. So the final state was relaxed again from its copy nearest the initial structure, and ended 0.07 eV lower. The relaxation above is to the state as first found, and is unsure by at least that difference, which is 3% of it. That isn't among the levels above, since the state at a charge of −1 misses being stable by 0.10 eV where it comes nearest. In that state, with one unpaired electron and 81% of the atoms' spin on one O, it has 6 O at 2.03 to 2.33 Å, where Zr had 6 O at 1.99 to 2.24 Å.", "No run was made at a positive charge, since the search stops where PBEsol shows no level of the defect's own for more holes, so such a state isn't ruled out.", "This Zn has no valence electron left to give once the defect's charge is −2, so at 0 the further holes are on the host's atoms."]}, "run_times": ["HSE06 single point, with a search for lower states, in our DFT code (60 atoms): 20 s on one H200.", "HSE06 relaxation, with a search for lower states, in our DFT code (60 atoms): 18 s on one H200.", "HSE06 band edges of the host in our DFT code (10 atoms): 26 s on 16 vCPUs (AMD EPYC).", "HSE06 relaxation of the host's own cell in our DFT code (10 atoms): 149 s on 8 vCPUs (Intel Xeon).", "HSE06 band edges of the host in our DFT code (10 atoms): 80 s on 8 vCPUs (Intel Xeon).", "HSE06 relaxation, with a search for lower states, in our DFT code, 5 runs (60 atoms): 1,046 to 1,278 s each on 8 vCPUs (AMD EPYC, Intel Xeon).", "DD-RSH-CAM single point, with a search for lower states, in our DFT code (60 atoms): 26 s on one H200.", "DD-RSH-CAM relaxation, with a search for lower states, in our DFT code (60 atoms): 20 s on one H100.", "DD-RSH-CAM band edges of the host in our DFT code (10 atoms): 46 s on 16 vCPUs (AMD EPYC).", "DD-RSH-CAM relaxation of the host's own cell in our DFT code (10 atoms): 126 s on 8 vCPUs (AMD EPYC).", "DD-RSH-CAM band edges of the host in our DFT code (10 atoms): 94 s on 8 vCPUs (AMD EPYC).", "DD-RSH-CAM relaxation, with a search for lower states, in our DFT code, 6 runs (60 atoms): 760 to 8,889 s each on 8 vCPUs (AMD EPYC, Intel Xeon).", "HSE06 single point, with a search for lower states, in our DFT code (60 atoms): 208 s on 8 vCPUs (AMD EPYC).", "DD-RSH-CAM single point, with a search for lower states, in our DFT code (60 atoms): 897 s on 8 vCPUs (Intel Xeon).", "HSE06 single point of a reference in our DFT code, 2 runs (2 atoms): 28 to 41 s each on 8 vCPUs (AMD EPYC).", "r²SCAN single point, with a search for lower states, in our DFT code, 3 runs (60 atoms): 32 to 118 s each on 8 vCPUs (AMD EPYC, Intel Xeon).", "r²SCAN single point of a reference in our DFT code, 2 runs (2 atoms): 6 to 8 s each on 8 vCPUs (AMD EPYC)."]}